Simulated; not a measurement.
{"formula": "Ca2Pd3Sn4", "space_group": "Cmce", "property": "Bader charges", "method": {"name": "r²SCAN, with Bader's analysis of the density", "program": "our DFT code", "known_error": "In our tests on over 100 crystals, our DFT code's and VASP's mean charges of an element differed by 0.01 e in the median, and by about 0.3 e at most, in perchlorates, where our DFT code's match a calculation with all the electrons."}, "notes": ["Sites are numbered by element in the order of the structure's list, and are given only where an element's atoms differ by 0.05 e or more.", "A Bader charge is not an oxidation state: in a salt it's usually smaller, and in an alloy it also counts how the atoms share the space.", "Our own script averages the atoms' charges, and gives any maximum of the density on a bond between two like atoms of a non-metal or metalloid to those atoms.", "Electrons between the atoms, as in an electride, count as an atom's unless the density has a maximum there.", "The values leave out spin–orbit coupling."], "structure": {"cell": {"a": 6.157, "b": 15.956, "c": 8.024}, "sites": [["Ca", "8f", 0, 0.1095, 0.4018], ["Pd", "4a", 0, 0, 0], ["Pd", "8e", 0.25, 0.2674, 0.25], ["Sn", "8e", 0.25, 0.4375, 0.25], ["Sn", "8f", 0, 0.1829, 0.019]], "relaxed_in": "r²SCAN", "starting_structure": "a calculated one from the Alexandria database"}, "values": {"mean_charges_e": {"Ca": 1.37, "Pd": -0.83, "Sn": -0.07}, "charges_of_unlike_sites_e": {"Pd1": -0.89, "Pd2": -0.8, "Sn1": -0.22, "Sn2": 0.08}, "mean_basin_volumes_Å3": {"Ca": 14.5, "Pd": 22.5, "Sn": 25.2}}, "ground_state": {"method": "r²SCAN", "program": "our DFT code", "energy_above_hull_meV_per_atom": 45, "magnetic_order": "none"}, "run_times": {"this_property": ["Our DFT code, r²SCAN single point with Bader charges (18 atoms, 240 k-points): 33 s on 16 vCPUs (Intel Xeon)."]}}